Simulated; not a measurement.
{"formula": "NiAuF", "space_group": "Pmn2_1", "property": "altermagnetism and spin splitting", "method": {"name": "r²SCAN", "program": "The DFT code and BoltzTraP2 26.3.1", "known_error": "Its classing of a given order agreed with a second analysis for all 137 antiferromagnets in our tests, and r²SCAN overstated the largest splitting by 40% in the one metal that we set against photoemission (Yang et al., arXiv:2405.12575)."}, "notes": ["A mean splitting is over a k-mesh with points where symmetry allows no splitting, which in our tests made it typically 5% too low, and can hide most of a small one.", "The remaining notes are on the crystal's structure and ground state.", "Without a U, r²SCAN can turn an insulating oxide or halide with moments into a metal.", "r²SCAN can give a metal moments that are too large, or that the real one lacks, and can choose the wrong order."], "structure": {"cell": {"a": 2.846, "b": 6.611, "c": 4.603}, "sites": [["Ni", "2a", 0, 0.1862, 0], ["Au", "2a", 0, 0.5701, 0.1838], ["F", "2a", 0, 0.9452, 0.7409]], "relaxed_in": "r²SCAN", "starting_structure": "a calculated one from the Alexandria database"}, "values": {"is_altermagnet": true, "largest_spin_moment_within_a_sphere_μB": 1.38, "wave_type": "d", "mean_splitting_in_the_top_1_eV_of_filled_states_eV": 0.036, "mean_splitting_in_the_bottom_1_eV_of_empty_states_eV": 0.076, "largest_splitting_in_those_filled_states_eV": 0.269, "largest_spin_polarisation_of_a_current_percent": 17, "is_clearly_below_other_sorts_of_order": true, "best_other_order_less_best_altermagnet_meV_per_magnetic_atom": 16}, "ground_state": {"method": "r²SCAN", "program": "dft", "energy_above_hull_meV_per_atom": 266, "magnetic_order": "antiferromagnetic"}, "notes_on_the_results": {"notes": ["In the calculated order, spins are parallel out to 2.85 Å, and opposed in all of the Ni–Ni pairs at 3.66 Å and in none at 4.60 Å. The real crystal's pattern can be another.", "It is an altermagnet, of d-wave type. No translation or inversion takes one spin's atoms to the other's, but a twofold screw rotation does. So the two spins' bands are split, with a sign that changes across two surfaces through Γ. Of the orders that were searched, the best that isn't an altermagnet lies 16 meV per Ni higher. That compares the best order of each sort on the structure and k-points of the search's rougher runs, and so leaves out what each gains by relaxing. An order that alternates from cell to cell is no altermagnet. For each of the 7 distinct ways to double the cell, the one that is most like this order was also run, with no atom moved from this order's own relaxed structure. The lowest of those, which alternates across the (011) planes, lies 29 meV per Ni higher. The energy that is given for the best other order counts the lowest of the doubled cells too.", "The splittings leave out spin–orbit coupling, and are between each band and the same band of the other spin at its k-point. The largest splitting found in the top 1 eV of the filled states is 0.27 eV, between −0.06 and +0.21 eV from the Fermi level, at a point near k = (0.12, 0.29, 0.3). Bands are paired in order of energy, which understates a splitting where they cross. By BoltzTraP2, at 300 K and with one relaxation time for both spins, a current is polarised by up to 17%, one way roughly along [0 1 3] and the other way roughly along [0 1 −3]. Here k is in the reciprocal axes of the conventional cell."]}, "run_times": {"this_property": ["BoltzTraP2, band interpolation and Boltzmann transport for one spin (6 atoms, 3 bands, 604 irreducible k-points): 4 s on 16 vCPUs (AMD EPYC).", "r²SCAN single point, 2 runs (spin-polarised): 40 s (6 atoms, 480 k-points) and 71 s (12 atoms, 240 k-points) on 4 vCPUs (AMD EPYC).", "r²SCAN single point, 6 runs (12 atoms, 240 k-points, spin-polarised): 23 to 40 s each on 16 vCPUs (AMD EPYC), summing to 3.0 min.", "Together these used 57 vCPU-minutes."]}}